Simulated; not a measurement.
{"fragment": "Ti(CH3CH(CH3)O)3(NH2)", "formula": "TiC9H23NO3", "face": "TiN(100)", "about": "Part of a network of reactions for the thermal atomic layer deposition of TiN on itself. The slab was cut from the crystal at rev-vdW-DF2's lattice (a = 4.230 Å), and is 6.4 Å thick, with its lowest 50% of atoms held and N and Ti outermost. In rev-vdW-DF2 it had the lowest surface energy of 6 endings with the film's own formula, of 6 low-index faces that aren't polar, each in its smallest cell. In rev-vdW-DF2's tests of this slab with Cl, CO and an adatom, a finer k-mesh than the energies' moved an energy of adsorption by up to 0.03 eV (1.4%), a wider cell (where the site was the same) by 0.010 eV (0.5%), and more held layers by 0.12 eV (6.2%), where the percentages are of those energies' mean size. Its low work function can bring the program's warning of density in the vacuum, but 7.5 Å more vacuum moved the energies of NH₃, NH₂ and Br by under 0.001 eV (0.1% of their binding). Vibrations are taken on a rigid slab, so by the reduced mass the stretch of a bond to one of its N, other than H's, can be a quarter or more too low.", "method": "Plane-wave PAW DFT. rev-vdW-DF2 made the structures and vibrations, from starts that learned potentials proposed, and r²SCAN+rVV10, optB88-vdW and RPBE are single points on those structures. optB88-vdW is close kin to rev-vdW-DF2, so their agreement shows little, and RPBE has no dispersion, so it binds large fragments too weakly. A star marks what is adsorbed. Each fragment is alone in its cell on a clean face, where a film that grows is crowded and rough. Energies are electronic, with no zero-point energy unless they say so. The slab is Ti60N60, with its lowest 60 atoms held, in a cell of 1.34 nm² by 25 Å, with a dipole correction. Its k-mesh is 2×2 shifted for structures and 2×2 shifted for energies, which are extrapolated from a Gaussian smearing of 0.2 eV. Each energy had a search for lower electronic states. rev-vdW-DF2's also tested for a magnet, and the other methods have spin only where it found one. Free molecules and solids were relaxed in rev-vdW-DF2 too, in cells and meshes of their own, and each method has one cutoff for them and the slab. Atoms count as bonded within 1.22 times the sum of their covalent radii plus 0.1 Å, and hollows of different stacking aren't told apart. Wavenumbers are with the slab held still, so by the reduced mass the stretch of a bond to one of its atoms is too low, by up to about half where that atom is much the lighter.", "search": "The learned potential PET-MAD relaxed 112 starts, which were made by docking it at random sites. It then tried 96 changes to the lowest. Another learned potential relaxed 144 more starts. DFT relaxed 4 of the proposed structures.", "known_errors": ["Against 9 binding energies of H, O and small molecules on Ru, Rh and Ir, derived from measurements, the mean absolute error was 0.33 eV (29% of the mean size) in rev-vdW-DF2, 0.49 (43%) in r²SCAN+rVV10, 0.33 (29%) in optB88-vdW and 0.29 (25%) in RPBE. In rev-vdW-DF2, all of them were too strong. RPBE's error is mostly that of NH₃ and two alkanes, which it binds too weakly or not at all. In rev-vdW-DF2, 7 differences between them of over 0.2 eV (0.61 on average) were 25% off, and 100% had the right sign. So rev-vdW-DF2 missed our pass mark (0.2 eV and 25%, with differences under 50% off and 85% right in sign). Trends between faces are barely tested. No measured case had a halogen, a precursor or a large ligand, or was on Mo or a compound.", "In all 26 whole reactions that were checked against tabulated enthalpies (of metal halides, carbonyls and RuO₄), all four methods put the way from the gaseous precursor to the film too far uphill, by a mean 1.6 to 1.9 eV a molecule (47% to 57% of the mean size). Their spread doesn't show this error, and how it's shared among the steps is unknown.", "A random 75 early fragments were searched again, about three times as hard and from another seed. In rev-vdW-DF2 that found a state over 0.1 eV lower (3% of a mean formation energy) in 6 of them, by at most 0.8 eV. The larger ones among them had had about 50 to 65 starts on PET-MAD, where later ones have 112."], "first_starts_that_became_something_else_on_PET-MAD": {"Ti(CH3CH(CH3)O)3* + NH2*": 2}, "formation_energy_eV": {"reaction": "Ti(solid) + 9 CH4(g) + 3 H2O(g) + NH3(g) → Ti(CH3CH(CH3)O)3(NH2)* + 11 H2(g)", "rev-vdW-DF2": -1.16, "r²SCAN+rVV10": -1.19, "optB88-vdW": -1.92, "RPBE": 3.88, "range": "5.80 eV, 285% of their mean size (0.76 eV without RPBE)", "signs": "differ, but only by RPBE's"}, "in_rev-vdW-DF2": {"bonded": "Ti to 1 N and 4 Ti; O to 1 Ti (×3); N to 1 Ti", "bonds_to_the_slab_Å": {"Ti1–N(s)": [1.91], "Ti1–Ti(s)": [2.9, 2.91, 2.92, 2.97], "O12–Ti(s)": [2.13], "O23–Ti(s)": [2.11], "O34–Ti(s)": [2.09], "N35–Ti(s)": [2.23]}, "own_bonds_Å": {"C2–C6": 1.53, "C6–C8": 1.53, "Ti1–O12": 2.0, "C6–O12": 1.42, "C13–C17": 1.53, "C17–C19": 1.53, "Ti1–O23": 2.0, "C17–O23": 1.42, "C24–C28": 1.53, "C28–C30": 1.53, "Ti1–O34": 1.99, "C28–O34": 1.42, "Ti1–N35": 2.08}, "bader_charge_e": -0.73, "bader_charges_e": {"Ti1": 1.9, "C2": 0.01, "C6": 0.54, "C8": 0.01, "O12": -1.17, "C13": 0.02, "C17": 0.54, "C19": 0.01, "O23": -1.17, "C24": 0.01, "C28": 0.55, "C30": 0.02, "O34": -1.17, "N35": -1.24}, "work_function_eV": {"clean": 3.18, "with_it": 2.51}, "d_band_centre_of_the_bonded_atoms_when_clean_eV": 0.79, "largest_move_of_a_slab_atom_Å": 0.18, "wavenumbers_cm-1": "37 51 66 71 83 92 103 114 122 135 139 152 170 195 205 211 215 223 235 240 253 262 270 281 292 299 315 325 378 402 412 416 434 436 484 506 520 533 538 554 616 652 818 820 823 886 888 888 899 900 905 941 942 954 1090 1098 1103 1104 1106 1113 1142 1145 1147 1294 1302 1302 1305 1321 1323 1327 1328 1333 1341 1342 1349 1410 1415 1420 1427 1430 1431 1434 1438 1441 1454 1458 1461 1477 2816 2832 2838 2898 2910 2917 2925 2932 2936 2975 2977 2985 2989 2995 3003 3008 3012 3016 3019 3020 3021 3375 3467", "poses_and_their_eV_above_it_on_the_structures_mesh": [["Ti to 1 N and 4 Ti; O to 1 Ti (×3); N to 1 Ti", 0.0], ["Ti to 1 N and 4 Ti; O to 1 Ti (×3); N to 1 Ti", 0.02]], "structure_Å": "Ti1 0.00 0.00 1.94; C2 -2.04 0.70 4.49; H3 -2.80 0.68 5.29; H4 -1.25 1.41 4.78; H5 -1.60 -0.31 4.42; C6 -2.66 1.12 3.16; H7 -3.48 0.42 2.90; C8 -3.24 2.53 3.27; H9 -4.03 2.56 4.03; H10 -2.45 3.24 3.57; H11 -3.66 2.85 2.31; O12 -1.68 1.06 2.13; C13 -2.70 -2.84 3.38; H14 -3.12 -3.36 2.50; H15 -2.90 -3.46 4.27; H16 -3.21 -1.88 3.50; C17 -1.19 -2.65 3.18; H18 -0.77 -2.19 4.10; C19 -0.49 -4.00 2.99; H20 0.56 -3.86 2.70; H21 -1.01 -4.60 2.22; H22 -0.52 -4.58 3.92; O23 -0.95 -1.75 2.11; C24 0.74 3.82 3.14; H25 -0.33 3.69 2.90; H26 1.21 4.44 2.36; H27 0.83 4.36 4.09; C28 1.43 2.46 3.21; H29 1.06 1.93 4.12; C30 2.95 2.59 3.33; H31 3.43 1.61 3.35; H32 3.22 3.14 4.25; H33 3.34 3.16 2.47; O34 1.09 1.66 2.08; N35 1.78 -1.05 2.22; H36 2.59 -0.55 2.58; H37 1.78 -1.99 2.62; Ti(s) -1.85 1.12 0.00; Ti(s) 1.17 1.85 0.01; Ti(s) -1.09 -1.89 0.01; Ti(s) 1.93 -1.15 0.00; N(s) 0.03 -0.02 0.03"}, "run_times": ["a search for a fragment's poses with the learned potential PET-MAD (157 atoms): 1,625 s on 16 vCPUs (Intel Xeon).", "relaxations with a learned potential, and not DFT (157 atoms): 60 s on one shared H100.", "rev-vdW-DF2 relaxation of a slab, 5 runs (120 to 157 atoms): 53 to 518 s each on 16 vCPUs (AMD EPYC, Intel Xeon).", "rev-vdW-DF2 single point on a slab, with a search for lower electronic states, 3 runs (120 to 157 atoms): 85 to 949 s each on 16 vCPUs (AMD EPYC, Intel Xeon).", "r²SCAN+rVV10 single point on a slab, with a search for lower electronic states, 2 runs (120 to 157 atoms): 149 to 297 s each on 16 vCPUs (AMD EPYC, Intel Xeon).", "optB88-vdW single point on a slab, with a search for lower electronic states, 2 runs (120 to 157 atoms): 56 to 63 s each on 16 vCPUs (AMD EPYC).", "RPBE single point on a slab, with a search for lower electronic states, 2 runs (120 to 157 atoms): 45 to 91 s each on 16 vCPUs (Intel Xeon).", "rev-vdW-DF2 force constants of an adsorbate by finite differences in the DFT code, 7 runs (157 atoms): 643 to 2,419 s each on 16 vCPUs (AMD EPYC, Intel Xeon)."]}